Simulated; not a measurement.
{"formula": "LaPd6Bi", "space_group": "P4/mmm", "property": "band gap", "method": {"name": "HSE06, without phonons or spin–orbit coupling, but for the values that name the coupling", "program": "dft", "known_error": "In our tests HSE06 closed several narrow gaps, of up to 0.3 eV, and an optical one of 0.75 eV. A zero can also be false where the real crystal has a lower symmetry."}, "structure": {"cell": {"a": 4.169, "c": 8.236}, "sites": [["La", "1a", 0, 0, 0], ["Pd", "1c", 0.5, 0.5, 0], ["Pd", "1d", 0.5, 0.5, 0.5], ["Pd", "4i", 0, 0.5, 0.2574], ["Bi", "1b", 0, 0, 0.5]], "relaxed_in": "r²SCAN", "starting_structure": "a calculated one from the Alexandria database"}, "values": {"band_gap_eV": 0.0, "band_gap_with_spin_orbit_eV": 0.0}, "ground_state": {"method": "r²SCAN", "program": "dft", "energy_above_hull_meV_per_atom": 38, "band_gap_eV": 0.0, "band_gap_with_spin_orbit_eV": 0.0, "magnetic_order": "none"}, "notes_on_the_results": {"notes": ["When HSE06 is made self-consistent with spin–orbit coupling, there is still no gap."]}, "run_times": {"this_property": ["HSE06 single point with band energies (8 atoms, 128 k-points, bands at 6 k-points): 31 s on 16 vCPUs (AMD EPYC).", "r²SCAN+SOC single point with band energies (8 atoms, 192 k-points, with a search for the band edges over many further k-points): 20 s on 16 vCPUs (AMD EPYC).", "HSE06+SOC single point with band energies (8 atoms, 128 k-points, bands at 4 k-points): 1.8 min on 32 vCPUs (AMD EPYC).", "Together these used 70 vCPU-minutes."]}}